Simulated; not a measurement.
{"material": "amorphous Ga₅₂In₃₉Sn₉ oxide", "family": "amorphous oxide semiconductors", "design": {"base": "Ga", "second": "In", "second_percent": 39, "third": "Sn", "third_percent": 9, "fourth": null, "fourth_percent": 0}, "nominal_atomic_percent": {"Ga": 20.43, "In": 15.32, "O": 60.71, "Sn": 3.54}, "method": "One cell of this glass, which learned potentials quenched from the melt and DFT then relaxed. One cell's values scatter about the glass's. Springs kept the hot anions from pairing. So fast a quench leaves more disorder than a real glass has, and the composition may really crystallise or unmix. VASP then calculated the cells in r²SCAN+rVV10 at one k-point, without spin. A cell counts as relaxed if no force is over 0.15 eV/Å. A learned potential proposes how the ions follow a strain or a field, and directions in which it slides are pinned. That can leave one cell's modulus a fifth too high. The moduli are Voigt's averages, an upper bound. Neighbours are counted within 1.32 times the cation's usual distance to its three nearest anions, and their means are over the cations. The mean bond length averages each kind of bond's median. The formation energy is from the elements' crystals and molecules, whose runs had their own cutoff and k-meshes, with no correction. The electrons' responses are plain r²SCAN's. ε∞ is from our DFT code, by perturbation theory on a 3×3×3 mesh, with the cells as VASP had relaxed them. The ions' part of κ is VASP's, with Born charges from a finite field at one k-point. The spectrum is VASP's, of independent electrons on a 3×3×3 mesh, with the empty bands raised by HSE06's shift. Tauc's line is fitted where α is 30,000 to 200,000 per cm, and no gap is given where it ends well below the cells' lowest transitions. The index is at 633 nm, from our DFT code's ε∞, with that spectrum's dispersion.", "check_against_measurements": {"summary": "Against measurements on dense films and bulk glasses of oxides and oxynitrides, this method's mean error, and its root-mean-square error in a change, were: density 1% low and 5% (45 cases); Young's modulus 18% low and 21% (29 cases); index 1% high and 3% (34 cases); dielectric constant κ 3% low and 37% (76 cases); Tauc gap 13% low and 23% (31 cases, and 1 with no value). Over amorphous materials of all sorts, they were 1% high and 2% for 50 bond lengths, and 1% high and 13% for 53 coordination numbers. No formation energy or thermal conductivity was compared. Those cases had ε∞ from VASP's finite field at one k-point, so the index and κ with our DFT code's ε∞ haven't been compared with measurements.", "properties": {"density": {"bar": "met", "least_change_taken_as_resolved": "12%"}, "Young's modulus": {"bar": "missed, with an error in a change of 21% (23% among films), against a bar of 11% and 64% for predicting no change", "least_change_taken_as_resolved": "26%"}, "refractive index": {"bar": "missed, with an error in a change of 4.1% among films, against a bar of 3.5% and 19% for predicting no change", "least_change_taken_as_resolved": "7%"}, "dielectric constant κ": {"bar": "missed, with an error in a change of 37% (45% among films), against a bar of 15% and 90% for predicting no change", "least_change_taken_as_resolved": "57%"}, "mean bond length": {"bar": "missed, with an error in a change of 2.7% among films, against a bar of 2% and 22% for predicting no change", "least_change_taken_as_resolved": "4%"}, "mean coordination number": {"bar": "missed, with an error in a change of 13% (15% among films), against a bar of 10% and 69% for predicting no change", "least_change_taken_as_resolved": "17%"}}}, "atoms_in_the_cell": {"Ga": 21, "In": 15, "O": 62, "Sn": 4}, "density_g_per_cm3": 6.145, "youngs_modulus_gpa": 123.994, "mean_coordination": 5.25, "mean_bond_length_angstrom": 2.034, "formation_energy_ev_per_atom": -1.898, "static_dielectric_constant": 14.862, "refractive_index": 2.059, "bulk_modulus_gpa": 112.011, "shear_modulus_gpa": 47.128, "electronic_dielectric_constant": 4.061, "hse06_gap_between_levels_at_gamma_ev": 2.492, "failures": [], "structure_from_the_learned_potential": {"cubic_cell_side_angstrom": 10.82, "positions_angstrom": {"Ga": [[4.87, 3.153, 7.498], [10.104, 0.42, 5.726], [1.54, 8.788, 9.901], [4.98, 5.884, 10.348], [6.722, 0.053, 1.078], [10.451, 3.463, 8.469], [1.531, 5.622, 10.388], [8.13, 5.351, 3.82], [2.826, 1.544, 3.562], [0.523, 8.963, 6.963], [5.173, 10.066, 3.656], [8.291, 5.642, 0.809], [1.399, 0.629, 8.225], [4.217, 0.225, 6.254], [3.724, 3.536, 10.102], [0.828, 2.465, 0.056], [3.112, 7.902, 1.69], [5.74, 1.14, 9.299], [7.264, 10.618, 5.96], [8.603, 8.743, 3.876], [8.264, 8.052, 7.736]], "In": [[9.101, 8.883, 0.504], [8.203, 3.027, 5.875], [3.462, 0.396, 0.56], [5.364, 4.855, 5.204], [5.874, 3.543, 2.311], [2.963, 4.54, 2.308], [7.353, 4.783, 8.638], [0.652, 10.065, 2.068], [2.512, 8.855, 4.786], [5.792, 7.12, 2.946], [5.457, 7.711, 6.963], [10.559, 6.09, 5.924], [0.092, 6.525, 2.494], [2.57, 6.239, 7.668], [8.808, 0.343, 8.86]], "O": [[7.227, 6.595, 7.584], [1.798, 9.556, 8.264], [5.402, 4.21, 9.108], [3.136, 3.2, 8.275], [9.079, 4.195, 7.588], [9.533, 4.533, 4.975], [4.523, 1.876, 10.452], [0.489, 2.218, 7.397], [4.692, 4.478, 0.783], [7.413, 1.84, 9.397], [10.415, 2.336, 1.544], [0.185, 9.533, 0.066], [5.244, 1.245, 7.557], [9.936, 7.718, 7.132], [4.233, 6.142, 6.487], [6.74, 8.907, 3.728], [10.417, 10.597, 7.624], [1.118, 4.867, 3.36], [4.0, 3.275, 5.782], [9.669, 6.878, 0.806], [1.977, 6.343, 1.236], [1.995, 0.76, 2.066], [7.026, 3.708, 4.112], [1.199, 4.811, 6.847], [9.576, 9.482, 2.504], [1.766, 1.054, 10.012], [3.222, 5.449, 9.634], [6.481, 3.834, 6.792], [4.881, 7.556, 9.043], [2.81, 9.207, 0.388], [1.503, 7.483, 6.136], [6.922, 6.401, 10.366], [4.499, 5.436, 3.376], [1.504, 8.283, 2.883], [5.1, 0.024, 1.992], [8.817, 9.946, 5.223], [2.287, 3.467, 0.588], [0.412, 4.247, 9.926], [5.8, 0.356, 5.074], [6.793, 6.376, 4.752], [4.083, 8.436, 3.298], [9.647, 1.883, 4.61], [8.32, 1.099, 6.794], [9.411, 4.723, 2.427], [2.593, 0.966, 6.8], [1.484, 2.464, 4.481], [10.045, 2.007, 9.712], [8.177, 8.969, 9.365], [0.703, 9.994, 5.364], [7.086, 8.925, 1.149], [7.052, 1.957, 1.559], [9.477, 7.061, 4.066], [8.309, 4.174, 10.545], [4.787, 7.324, 0.918], [3.447, 0.023, 4.367], [3.976, 2.734, 2.848], [7.067, 5.611, 2.181], [5.686, 10.365, 10.239], [1.256, 7.081, 9.239], [8.5, 0.219, 0.3], [4.092, 9.168, 6.24], [6.93, 9.23, 7.1]], "Sn": [[10.576, 3.322, 3.468], [8.618, 2.301, 0.36], [2.116, 2.975, 6.44], [6.17, 8.375, 10.29]]}}, "structure_relaxed_by_dft": {"cubic_cell_side_angstrom": 10.793, "positions_angstrom": {"Ga": [[4.859, 3.137, 7.483], [10.086, 0.429, 5.728], [1.538, 8.78, 9.877], [4.973, 5.867, 10.297], [6.714, 0.037, 1.095], [10.438, 3.461, 8.429], [1.503, 5.622, 10.367], [8.105, 5.365, 3.817], [2.834, 1.56, 3.558], [0.53, 8.928, 6.939], [5.15, 10.06, 3.655], [8.289, 5.623, 0.807], [1.393, 0.613, 8.2], [4.208, 0.21, 6.242], [3.702, 3.53, 10.083], [0.826, 2.444, 0.06], [3.1, 7.889, 1.677], [5.732, 1.139, 9.287], [7.243, 10.597, 5.957], [8.57, 8.719, 3.882], [8.25, 8.041, 7.721]], "In": [[9.086, 8.857, 0.502], [8.176, 3.021, 5.848], [3.457, 0.399, 0.559], [5.323, 4.818, 5.162], [5.878, 3.536, 2.272], [2.953, 4.546, 2.306], [7.339, 4.772, 8.61], [0.629, 10.082, 2.098], [2.501, 8.823, 4.765], [5.768, 7.126, 2.923], [5.474, 7.646, 6.88], [10.517, 6.046, 5.939], [0.103, 6.535, 2.503], [2.563, 6.233, 7.656], [8.783, 0.336, 8.836]], "O": [[7.236, 6.565, 7.537], [1.828, 9.519, 8.226], [5.389, 4.206, 9.085], [3.114, 3.176, 8.261], [9.066, 4.212, 7.552], [9.511, 4.51, 4.956], [4.524, 1.884, 10.446], [0.464, 2.185, 7.347], [4.686, 4.479, 0.787], [7.403, 1.846, 9.376], [10.393, 2.305, 1.555], [0.196, 9.521, 0.091], [5.233, 1.229, 7.543], [9.915, 7.688, 7.11], [4.222, 6.073, 6.491], [6.711, 8.903, 3.736], [10.395, 10.545, 7.628], [1.106, 4.87, 3.365], [3.984, 3.242, 5.758], [9.676, 6.86, 0.799], [1.972, 6.334, 1.24], [1.992, 0.78, 2.061], [6.999, 3.709, 4.091], [1.175, 4.779, 6.876], [9.539, 9.457, 2.506], [1.777, 1.046, 9.983], [3.197, 5.436, 9.611], [6.466, 3.821, 6.765], [4.887, 7.51, 8.985], [2.832, 9.19, 0.367], [1.5, 7.437, 6.102], [6.935, 6.389, 10.326], [4.44, 5.49, 3.379], [1.482, 8.28, 2.872], [5.081, 0.043, 1.99], [8.804, 9.905, 5.244], [2.278, 3.452, 0.609], [0.404, 4.232, 9.911], [5.79, 0.386, 5.063], [6.735, 6.38, 4.757], [4.064, 8.432, 3.273], [9.615, 1.868, 4.579], [8.313, 1.111, 6.786], [9.378, 4.699, 2.404], [2.587, 0.957, 6.778], [1.474, 2.474, 4.468], [10.03, 1.992, 9.681], [8.168, 8.955, 9.348], [0.712, 9.973, 5.34], [7.068, 8.88, 1.158], [7.049, 1.943, 1.571], [9.421, 7.023, 4.055], [8.286, 4.152, 10.512], [4.779, 7.311, 0.891], [3.429, 0.024, 4.361], [3.991, 2.756, 2.858], [7.046, 5.623, 2.175], [5.672, 10.332, 10.221], [1.229, 7.074, 9.211], [8.487, 0.21, 0.307], [4.1, 9.117, 6.2], [6.897, 9.215, 7.106]], "Sn": [[10.547, 3.317, 3.453], [8.605, 2.287, 0.362], [2.105, 2.963, 6.426], [6.148, 8.347, 10.258]]}}, "run_times": ["r²SCAN response to a field in our DFT code, 4 runs (99 to 102 atoms): 28 to 34 s each on one H100."]}